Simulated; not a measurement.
{"material": "amorphous Al₂O₃ on InGaAs₂", "family": "amorphous oxides melted in DFT on cubic channels", "design": {"channel": "InGaAs2", "host": "Al", "guest": null, "share": 0.1, "nitrogen": 0}, "what": "one periodic stack of amorphous Al₂O₃ and InGaAs₂(001), with two interfaces", "formula": "Al68Ga24In24As40O114", "method": "A stack is periodic, with two abrupt interfaces on InGaAs₂(001), and has no native oxide, interlayer, hydrogen or fixed charge. Both of the channel's faces end in Ga and In. The insulator has just enough extra anions to take the electrons of the faces' cut bonds. The channel is an unstrained, ordered cell of eight atoms, and not a random alloy. The insulator was first melted and quenched between the faces by the learned potential PET-MAD. It was melted again by Langevin dynamics in r²SCAN (420 eV, Γ point, steps of 3 fs, every mass set to 25 u), for 3.6 ps at 4500 K, and cooled over 8.1 ps. The channel was held as the potential had left it, and its outer three planes were freed below 1100 K. Then r²SCAN relaxed it for up to about eight steps at one k-point, with the channel's inner planes held, and lined up the two sides by the potentials at their atoms. The insulator's edges are medians over 6 cells of the glass alone, which PET-MAD quenched and r²SCAN relaxed. They are from PBE0 with 1/ε∞ of exact exchange, in one snapshot of PET-MAD's zero-point and 300 K vibrations. The channel's edges are HSE06's at r²SCAN's lattice, with the valence edge raised as spin–orbit coupling raises r²SCAN's. The code is our DFT code, but for the channel's lattice and spin–orbit shift and the glass's ε∞, which are VASP's.", "check_against_measurements": {"summary": "This method failed its check, on eight pairs whose measured values were already known, all by internal photoemission in one group. The insulator's conduction edge over the channel's valence edge was 0.46 eV off about its mean miss (root mean square), where 0.35 was asked. The same stacks gave about 0.6 without the DFT melt, and one value for every pair would give 0.22. The edge lay 0.4 eV too low on silicon, on average, with ZrO₂'s 0.9 eV too low, and 0.4 eV too high on Ge and GaAs. Barriers for holes weren't scored. The channel's gap, which the barrier for electrons subtracts, is unchecked, as are the density, the permittivity and the bonds.", "properties": {}}, "caveats": ["The channel's faces keep much of the shape that the potential gave them. In trials, about three quarters of silicon's bonds to the insulator outlasted the DFT melt, and a third of Ge's and GaAs's. A silica-rich glass may melt only in part, as half or more of a silica layer's bonds outlasted it too.", "A stack has a gap if r²SCAN gives it over 0.3 eV at its one k-point. The others are averaged in, and the mean is unsound if they are the majority.", "By our own rule, a cell is partly crystallised if its cations' strongest Bragg peak is over half a perfect crystal's. Glassy ones have 0.15 to 0.4 of it, and some lie between.", "The hybrid's gaps of these glasses can miss those of real films by about 2 eV either way. Silica's is 9.9 eV against a measured 8.9 (Afanas'ev and Stesmans, 2000)."], "against_photoemission": "In this design's mean, the insulator's conduction edge over the channel's valence edge is within 0.1 eV of one group's measured value, and the barrier for holes is 1.15 eV above what follows from that group's gap of the insulator. Without the DFT melt, the insulator's conduction edge over the channel's valence edge is 0.13 eV above one group's measured value, and the barrier for holes is 1.07 eV above what follows from that group's gap of the insulator.", "this_stack": {"electron_barrier_ev": 3.033, "hole_barrier_ev": 3.696, "r2scan_gap_at_one_k_point_ev": 1.313}, "mean_of_all_stacks": {"electron_barrier_ev": 2.981, "hole_barrier_ev": 3.748, "percent_with_a_gap": 100.0}, "partly_crystallised": false, "strongest_bragg_peak_of_the_cations": 0.198, "mean_atom_of_the_channel_faces": {"bonds_to_insulator_anions": 2.188, "bonds_to_insulator_cations": 0.312, "bonds_along_the_face": 0.0, "share_with_under_four_bonds": 0.125}, "largest_force_left_ev_angstrom": 0.157, "without_the_dft_melt": {"electron_barrier_ev": 2.827, "hole_barrier_ev": 3.902}, "share_of_face_bonds_that_outlasted_the_dft_melt": 0.19, "share_of_insulator_bonds_that_outlasted_it": 0.11, "oxygen_oxygen_bonds": 0, "structure_from_learned_potential": {"lattice_angstrom": [[11.782, 0.0, 0.0], [0.0, 11.782, 0.0], [0.0, 0.0, 32.464]], "sites_fractional": [["Ga", 0.068, 0.0124, 0.4435], ["In", 0.2691, 0.2615, 0.4473], ["Ga", 0.9642, 0.4838, 0.4536], ["In", 0.2637, 0.7172, 0.4732], ["Ga", 0.5123, 0.0229, 0.4396], ["In", 0.7508, 0.2144, 0.4542], ["Ga", 0.5015, 0.4738, 0.4438], ["In", 0.7078, 0.7112, 0.4661], ["As", 0.1092, 0.3794, 0.4117], ["As", 0.3877, 0.1355, 0.3982], ["As", 0.1459, 0.8493, 0.4075], ["As", 0.3854, 0.6238, 0.4118], ["As", 0.6263, 0.3516, 0.4052], ["As", 0.9048, 0.1144, 0.4089], ["As", 0.6113, 0.8578, 0.4104], ["As", 0.8782, 0.6404, 0.4149], ["Ga", 0.9991, 0.2504, 0.3631], ["In", 0.2478, 0.9949, 0.3609], ["Ga", 0.004, 0.7567, 0.3642], ["In", 0.2473, 0.5031, 0.3647], ["Ga", 0.5066, 0.255, 0.3575], ["In", 0.7522, 0.9932, 0.3656], ["Ga", 0.4967, 0.7484, 0.3626], ["In", 0.7544, 0.5023, 0.3662], ["As", 0.1151, 0.125, 0.3175], ["As", 0.385, 0.375, 0.3175], ["As", 0.1151, 0.625, 0.3175], ["As", 0.385, 0.875, 0.3175], ["As", 0.6151, 0.125, 0.3175], ["As", 0.885, 0.375, 0.3175], ["As", 0.6151, 0.625, 0.3175], ["As", 0.885, 0.875, 0.3175], ["Ga", 0.0, 0.0, 0.2722], ["In", 0.25, 0.25, 0.2722], ["Ga", 0.0, 0.5, 0.2722], ["In", 0.25, 0.75, 0.2722], ["Ga", 0.5, 0.0, 0.2722], ["In", 0.75, 0.25, 0.2722], ["Ga", 0.5, 0.5, 0.2722], ["In", 0.75, 0.75, 0.2722], ["As", 0.1151, 0.375, 0.2268], ["As", 0.385, 0.125, 0.2268], ["As", 0.1151, 0.875, 0.2268], ["As", 0.385, 0.625, 0.2268], ["As", 0.6151, 0.375, 0.2268], ["As", 0.885, 0.125, 0.2268], ["As", 0.6151, 0.875, 0.2268], ["As", 0.885, 0.625, 0.2268], ["Ga", 0.0, 0.25, 0.1815], ["In", 0.25, 0.0, 0.1815], ["Ga", 0.0, 0.75, 0.1815], ["In", 0.25, 0.5, 0.1815], ["Ga", 0.5, 0.25, 0.1815], ["In", 0.75, 0.0, 0.1815], ["Ga", 0.5, 0.75, 0.1815], ["In", 0.75, 0.5, 0.1815], ["As", 0.1151, 0.125, 0.1361], ["As", 0.385, 0.375, 0.1361], ["As", 0.1151, 0.625, 0.1361], ["As", 0.385, 0.875, 0.1361], ["As", 0.6151, 0.125, 0.1361], ["As", 0.885, 0.375, 0.1361], ["As", 0.6151, 0.625, 0.1361], ["As", 0.885, 0.875, 0.1361], ["Ga", 0.991, 0.0114, 0.0918], ["In", 0.2527, 0.2518, 0.0897], ["Ga", 0.9993, 0.5026, 0.0925], ["In", 0.2504, 0.7535, 0.0883], ["Ga", 0.501, 0.0008, 0.0911], ["In", 0.7473, 0.2557, 0.0875], ["Ga", 0.5063, 0.4923, 0.0917], ["In", 0.7454, 0.759, 0.0906], ["As", 0.1165, 0.386, 0.0477], ["As", 0.3947, 0.1297, 0.0443], ["As", 0.1175, 0.9008, 0.0481], ["As", 0.3998, 0.6201, 0.0486], ["As", 0.6083, 0.377, 0.0384], ["As", 0.8792, 0.125, 0.0439], ["As", 0.6221, 0.8908, 0.0438], ["As", 0.8894, 0.6339, 0.0451], ["Ga", 0.0079, 0.2512, 0.0059], ["In", 0.2391, 0.0327, 0.9988], ["Ga", 0.0235, 0.7564, 0.0081], ["In", 0.2425, 0.5235, 0.005], ["Ga", 0.515, 0.2118, 0.9859], ["In", 0.7507, 0.0086, 0.9879], ["Ga", 0.5153, 0.7471, 0.0053], ["In", 0.719, 0.5478, 0.0058], ["O", 0.1406, 0.1847, 0.9856], ["O", 0.5709, 0.8087, 0.6378], ["Al", 0.8596, 0.644, 0.7076], ["O", 0.2115, 0.0328, 0.9349], ["Al", 0.1752, 0.1809, 0.9329], ["Al", 0.4368, 0.7245, 0.7561], ["O", 0.6254, 0.4406, 0.616], ["O", 0.6526, 0.3627, 0.7089], ["Al", 0.8877, 0.9159, 0.5177], ["O", 0.1414, 0.2888, 0.8378], ["Al", 0.0096, 0.2735, 0.6181], ["O", 0.7553, 0.8631, 0.5052], ["O", 0.5605, 0.7518, 0.8922], ["Al", 0.6936, 0.8076, 0.5519], ["O", 0.5049, 0.8024, 0.8024], ["O", 0.9653, 0.8531, 0.8697], ["O", 0.7289, 0.6157, 0.6799], ["Al", 0.275, 0.5549, 0.7656], ["Al", 0.098, 0.1489, 0.8523], ["Al", 0.5224, 0.0178, 0.9216], ["Al", 0.5543, 0.028, 0.524], ["Al", 0.5615, 0.9103, 0.6876], ["O", 0.3104, 0.5783, 0.5252], ["O", 0.3838, 0.2427, 0.8469], ["O", 0.0361, 0.0525, 0.8164], ["Al", 0.4109, 0.7819, 0.9108], ["Al", 0.3885, 0.8936, 0.804], ["O", 0.1307, 0.9298, 0.7663], ["Al", 0.2965, 0.3101, 0.7473], ["O", 0.9572, 0.8071, 0.5439], ["O", 0.0455, 0.1844, 0.9016], ["O", 0.3646, 0.4531, 0.6299], ["O", 0.6572, 0.1527, 0.969], ["O", 0.4204, 0.7723, 0.9636], ["Al", 0.0998, 0.8513, 0.5256], ["Al", 0.9841, 0.0001, 0.5961], ["Al", 0.6546, 0.2213, 0.9186], ["Al", 0.3208, 0.0392, 0.6566], ["Al", 0.6616, 0.4758, 0.6682], ["O", 0.4315, 0.012, 0.4908], ["O", 0.106, 0.9639, 0.5632], ["Al", 0.2908, 0.3647, 0.8427], ["Al", 0.4237, 0.0745, 0.7428], ["Al", 0.3788, 0.1924, 0.5792], ["O", 0.783, 0.8281, 0.5964], ["O", 0.2981, 0.4158, 0.7892], ["Al", 0.2587, 0.7215, 0.8381], ["O", 0.2458, 0.5738, 0.9411], ["O", 0.5274, 0.563, 0.672], ["Al", 0.9211, 0.4428, 0.77], ["Al", 0.5247, 0.3429, 0.7386], ["O", 0.3455, 0.8461, 0.7542], ["Al", 0.9968, 0.5017, 0.569], ["Al", 0.7668, 0.3834, 0.6011], ["O", 0.6306, 0.9267, 0.9415], ["O", 0.8015, 0.7643, 0.7333], ["Al", 0.1904, 0.0705, 0.5894], ["O", 0.8554, 0.5966, 0.8531], ["O", 0.1137, 0.3489, 0.6455], ["O", 0.0074, 0.9343, 0.4872], ["O", 0.5055, 0.2555, 0.6051], ["O", 0.0289, 0.4904, 0.8051], ["O", 0.1995, 0.4808, 0.8647], ["Al", 0.9243, 0.2764, 0.9141], ["O", 0.892, 0.949, 0.9595], ["Al", 0.6849, 0.3149, 0.8075], ["Al", 0.8564, 0.3811, 0.5147], ["O", 0.9264, 0.358, 0.7265], ["O", 0.2325, 0.166, 0.7772], ["O", 0.6825, 0.6704, 0.5346], ["Al", 0.8527, 0.7416, 0.8595], ["O", 0.5712, 0.8913, 0.5539], ["O", 0.3507, 0.672, 0.878], ["Al", 0.3822, 0.5215, 0.6822], ["O", 0.9408, 0.2367, 0.6647], ["O", 0.6083, 0.549, 0.4766], ["O", 0.1401, 0.6186, 0.7502], ["O", 0.4124, 0.4492, 0.8676], ["Al", 0.7983, 0.1517, 0.553], ["Al", 0.2839, 0.0234, 0.5026], ["O", 0.2948, 0.1531, 0.6229], ["O", 0.8772, 0.0254, 0.5554], ["O", 0.8838, 0.0359, 0.6361], ["O", 0.2066, 0.7336, 0.5976], ["O", 0.7509, 0.2321, 0.5967], ["Al", 0.2101, 0.4569, 0.6301], ["O", 0.2395, 0.8818, 0.5028], ["O", 0.0574, 0.1413, 0.5997], ["O", 0.6733, 0.1875, 0.7837], ["O", 0.4749, 0.0659, 0.5736], ["O", 0.5592, 0.1345, 0.8889], ["O", 0.4013, 0.4016, 0.7153], ["O", 0.9031, 0.5835, 0.7552], ["O", 0.7477, 0.4365, 0.5467], ["Al", 0.1803, 0.7147, 0.9482], ["Al", 0.1052, 0.0818, 0.766], ["O", 0.4195, 0.9318, 0.8963], ["Al", 0.128, 0.6502, 0.6965], ["Al", 0.0702, 0.4179, 0.8496], ["Al", 0.2261, 0.8906, 0.7269], ["O", 0.1729, 0.3516, 0.7248], ["Al", 0.528, 0.9379, 0.6053], ["O", 0.717, 0.916, 0.6807], ["Al", 0.1513, 0.8282, 0.6327], ["Al", 0.8162, 0.4556, 0.8534], ["O", 0.6571, 0.1219, 0.5432], ["O", 0.5598, 0.0268, 0.726], ["O", 0.213, 0.9644, 0.6317], ["O", 0.428, 0.1121, 0.9493], ["Al", 0.5403, 0.4642, 0.8377], ["Al", 0.5899, 0.7312, 0.8391], ["O", 0.4127, 0.0362, 0.7961], ["Al", 0.3759, 0.4441, 0.5254], ["O", 0.3705, 0.6132, 0.7273], ["O", 0.334, 0.6566, 0.7986], ["Al", 0.5961, 0.6949, 0.6736], ["O", 0.935, 0.7847, 0.7969], ["O", 0.2413, 0.8152, 0.9162], ["O", 0.9237, 0.6108, 0.5906], ["O", 0.8347, 0.3958, 0.461], ["O", 0.1669, 0.6867, 0.002], ["Al", 0.4241, 0.2264, 0.9054], ["O", 0.0467, 0.151, 0.7225], ["O", 0.9869, 0.6561, 0.6819], ["O", 0.5088, 0.4754, 0.5496], ["O", 0.1937, 0.0967, 0.4664], ["O", 0.4291, 0.2213, 0.7447], ["Al", 0.3203, 0.1325, 0.8204], ["O", 0.9525, 0.9588, 0.7069], ["O", 0.1815, 0.7955, 0.6872], ["O", 0.8174, 0.3878, 0.8027], ["O", 0.8035, 0.7678, 0.9116], ["O", 0.2804, 0.8704, 0.8397], ["Al", 0.3121, 0.536, 0.8945], ["Al", 0.0468, 0.8761, 0.8178], ["Al", 0.793, 0.8204, 0.7836], ["O", 0.7903, 0.2331, 0.9015], ["O", 0.7974, 0.405, 0.6551], ["O", 0.7295, 0.788, 0.8301], ["O", 0.6478, 0.0276, 0.618], ["Al", 0.6118, 0.158, 0.5943], ["O", 0.2299, 0.0737, 0.8588], ["Al", 0.0558, 0.2974, 0.7012], ["Al", 0.024, 0.642, 0.7878], ["Al", 0.8258, 0.9013, 0.7159], ["O", 0.3884, 0.3904, 0.4743], ["O", 0.9423, 0.3912, 0.8768], ["Al", 0.928, 0.0951, 0.6882], ["O", 0.9319, 0.368, 0.5852], ["O", 0.0044, 0.8534, 0.6217], ["O", 0.7894, 0.1509, 0.7096], ["O", 0.6705, 0.3944, 0.857], ["O", 0.7672, 0.9582, 0.7633], ["Al", 0.9303, 0.8499, 0.9244], ["O", 0.1143, 0.727, 0.8239], ["Al", 0.2057, 0.6345, 0.5586], ["O", 0.1322, 0.7008, 0.5166], ["O", 0.5302, 0.3072, 0.9357], ["Al", 0.6361, 0.53, 0.5304], ["O", 0.2757, 0.1117, 0.5464], ["O", 0.3503, 0.3327, 0.5598], ["Al", 0.8092, 0.3013, 0.6948], ["Al", 0.9218, 0.7547, 0.5929], ["O", 0.8462, 0.2326, 0.5125], ["O", 0.9777, 0.4734, 0.5144], ["O", 0.6282, 0.0814, 0.4706], ["O", 0.2815, 0.2737, 0.916], ["Al", 0.7656, 0.948, 0.6309], ["Al", 0.6637, 0.7823, 0.9306], ["Al", 0.2674, 0.9521, 0.8928], ["O", 0.4533, 0.974, 0.6529], ["O", 0.0306, 0.7582, 0.9488], ["Al", 0.6958, 0.0856, 0.7476], ["O", 0.9445, 0.3242, 0.9634], ["O", 0.1446, 0.509, 0.5829], ["O", 0.6447, 0.6859, 0.9738], ["O", 0.3027, 0.0246, 0.7109], ["O", 0.5403, 0.7765, 0.716], ["Al", 0.4827, 0.4038, 0.5988], ["O", 0.2235, 0.5566, 0.6711], ["O", 0.582, 0.5955, 0.8237], ["O", 0.5572, 0.3841, 0.79]]}, "structure_after_r2scan_melt": {"lattice_angstrom": [[11.782, 0.0, 0.0], [0.0, 11.782, 0.0], [0.0, 0.0, 32.464]], "sites_fractional": [["Ga", 0.054, 0.0336, 0.4436], ["In", 0.2641, 0.2813, 0.452], ["Ga", 0.9671, 0.4855, 0.4642], ["In", 0.258, 0.7316, 0.4734], ["Ga", 0.534, 0.0188, 0.4557], ["In", 0.7655, 0.2481, 0.469], ["Ga", 0.4994, 0.4714, 0.4471], ["In", 0.7083, 0.7134, 0.467], ["As", 0.1061, 0.3872, 0.4086], ["As", 0.3935, 0.1301, 0.4143], ["As", 0.1374, 0.8614, 0.4131], ["As", 0.3843, 0.6238, 0.4139], ["As", 0.6301, 0.3557, 0.4091], ["As", 0.892, 0.131, 0.4131], ["As", 0.6195, 0.8664, 0.4143], ["As", 0.8801, 0.6321, 0.4162], ["Ga", 0.0028, 0.2549, 0.3643], ["In", 0.2587, 0.0026, 0.3658], ["Ga", 0.9991, 0.754, 0.3667], ["In", 0.2491, 0.5029, 0.364], ["Ga", 0.5047, 0.2475, 0.364], ["In", 0.753, 0.9991, 0.3665], ["Ga", 0.5017, 0.7517, 0.366], ["In", 0.7505, 0.5021, 0.3673], ["As", 0.1151, 0.125, 0.3175], ["As", 0.385, 0.375, 0.3175], ["As", 0.1151, 0.625, 0.3175], ["As", 0.385, 0.875, 0.3175], ["As", 0.6151, 0.125, 0.3175], ["As", 0.885, 0.375, 0.3175], ["As", 0.6151, 0.625, 0.3175], ["As", 0.885, 0.875, 0.3175], ["Ga", 0.0, 0.0, 0.2722], ["In", 0.25, 0.25, 0.2722], ["Ga", 0.0, 0.5, 0.2722], ["In", 0.25, 0.75, 0.2722], ["Ga", 0.5, 0.0, 0.2722], ["In", 0.75, 0.25, 0.2722], ["Ga", 0.5, 0.5, 0.2722], ["In", 0.75, 0.75, 0.2722], ["As", 0.1151, 0.375, 0.2268], ["As", 0.385, 0.125, 0.2268], ["As", 0.1151, 0.875, 0.2268], ["As", 0.385, 0.625, 0.2268], ["As", 0.6151, 0.375, 0.2268], ["As", 0.885, 0.125, 0.2268], ["As", 0.6151, 0.875, 0.2268], ["As", 0.885, 0.625, 0.2268], ["Ga", 0.0, 0.25, 0.1815], ["In", 0.25, 0.0, 0.1815], ["Ga", 0.0, 0.75, 0.1815], ["In", 0.25, 0.5, 0.1815], ["Ga", 0.5, 0.25, 0.1815], ["In", 0.75, 0.0, 0.1815], ["Ga", 0.5, 0.75, 0.1815], ["In", 0.75, 0.5, 0.1815], ["As", 0.1151, 0.125, 0.1361], ["As", 0.385, 0.375, 0.1361], ["As", 0.1151, 0.625, 0.1361], ["As", 0.385, 0.875, 0.1361], ["As", 0.6151, 0.125, 0.1361], ["As", 0.885, 0.375, 0.1361], ["As", 0.6151, 0.625, 0.1361], ["As", 0.885, 0.875, 0.1361], ["Ga", 0.9927, 0.0059, 0.0869], ["In", 0.2565, 0.2418, 0.0903], ["Ga", 0.0008, 0.4912, 0.0901], ["In", 0.248, 0.7587, 0.0901], ["Ga", 0.502, 0.0004, 0.0883], ["In", 0.751, 0.2412, 0.0871], ["Ga", 0.5083, 0.4918, 0.0931], ["In", 0.7525, 0.7514, 0.0876], ["As", 0.1158, 0.3634, 0.0436], ["As", 0.379, 0.1123, 0.041], ["As", 0.1109, 0.8779, 0.0403], ["As", 0.3774, 0.6106, 0.049], ["As", 0.599, 0.3606, 0.0425], ["As", 0.8718, 0.1114, 0.0348], ["As", 0.6272, 0.889, 0.039], ["As", 0.8812, 0.6104, 0.0415], ["Ga", 0.0096, 0.2271, 0.9951], ["In", 0.2281, 0.0171, 0.9882], ["Ga", 0.0188, 0.7248, 0.0014], ["In", 0.2398, 0.5022, 0.0018], ["Ga", 0.5022, 0.2086, 0.9901], ["In", 0.7125, 0.9995, 0.961], ["Ga", 0.526, 0.7221, 0.0197], ["In", 0.7208, 0.4971, 0.0007], ["O", 0.9912, 0.7569, 0.9432], ["O", 0.1061, 0.05, 0.7746], ["Al", 0.4489, 0.7834, 0.6574], ["O", 0.1126, 0.831, 0.7054], ["Al", 0.9687, 0.0764, 0.9204], ["Al", 0.2013, 0.908, 0.6657], ["O", 0.1326, 0.7254, 0.5888], ["O", 0.8438, 0.529, 0.8526], ["Al", 0.5297, 0.1825, 0.591], ["O", 0.9396, 0.9802, 0.7223], ["Al", 0.0531, 0.2936, 0.6818], ["O", 0.6988, 0.6827, 0.6198], ["O", 0.0449, 0.6184, 0.8248], ["Al", 0.0149, 0.0698, 0.6173], ["O", 0.479, 0.7658, 0.9276], ["O", 0.8196, 0.697, 0.7939], ["O", 0.0826, 0.4049, 0.5798], ["Al", 0.9683, 0.8643, 0.6856], ["Al", 0.9073, 0.3154, 0.7752], ["Al", 0.464, 0.9004, 0.819], ["Al", 0.1153, 0.1962, 0.5213], ["Al", 0.3719, 0.0059, 0.7362], ["O", 0.5017, 0.6394, 0.6555], ["O", 0.99, 0.4206, 0.798], ["O", 0.4984, 0.1765, 0.8639], ["Al", 0.1069, 0.6631, 0.9269], ["Al", 0.4922, 0.31, 0.8442], ["O", 0.0098, 0.8286, 0.786], ["Al", 0.0905, 0.5059, 0.7742], ["O", 0.6296, 0.2716, 0.6213], ["O", 0.4795, 0.4859, 0.9286], ["O", 0.9328, 0.8136, 0.6381], ["O", 0.638, 0.1471, 0.9791], ["O", 0.8803, 0.9612, 0.9326], ["Al", 0.1787, 0.2994, 0.6031], ["Al", 0.6105, 0.097, 0.711], ["Al", 0.3726, 0.3837, 0.9233], ["Al", 0.2477, 0.4253, 0.6959], ["Al", 0.6459, 0.6263, 0.6683], ["O", 0.6526, 0.1047, 0.4773], ["O", 0.0706, 0.6285, 0.6536], ["Al", 0.9941, 0.4962, 0.8518], ["Al", 0.8591, 0.1815, 0.8584], ["Al", 0.7627, 0.5557, 0.6038], ["O", 0.6697, 0.686, 0.7168], ["O", 0.7622, 0.3554, 0.7888], ["Al", 0.1952, 0.1735, 0.7646], ["O", 0.3562, 0.3667, 0.8658], ["O", 0.3267, 0.6071, 0.6036], ["Al", 0.4058, 0.5345, 0.6433], ["Al", 0.6551, 0.2906, 0.7587], ["O", 0.1109, 0.1915, 0.7173], ["Al", 0.1635, 0.4527, 0.5341], ["Al", 0.9567, 0.4261, 0.606], ["O", 0.3498, 0.9692, 0.9486], ["O", 0.4532, 0.7921, 0.714], ["Al", 0.9847, 0.7, 0.6121], ["O", 0.8622, 0.7576, 0.8669], ["O", 0.7591, 0.9038, 0.6027], ["O", 0.7984, 0.9647, 0.5275], ["O", 0.2899, 0.3854, 0.5663], ["O", 0.5814, 0.9866, 0.8224], ["O", 0.5176, 0.7747, 0.797], ["Al", 0.5976, 0.0768, 0.866], ["O", 0.5846, 0.988, 0.9102], ["Al", 0.5202, 0.6301, 0.8109], ["Al", 0.6104, 0.5737, 0.5291], ["O", 0.2145, 0.9571, 0.6136], ["O", 0.3289, 0.3693, 0.7335], ["O", 0.6865, 0.4848, 0.565], ["Al", 0.7555, 0.6494, 0.847], ["O", 0.1506, 0.1116, 0.4779], ["O", 0.0288, 0.5456, 0.9069], ["Al", 0.1596, 0.8818, 0.5659], ["O", 0.6512, 0.5677, 0.8182], ["O", 0.5293, 0.9587, 0.5116], ["O", 0.6636, 0.6205, 0.8953], ["O", 0.9787, 0.3466, 0.9499], ["Al", 0.6831, 0.3343, 0.5717], ["Al", 0.8796, 0.8948, 0.5655], ["O", 0.1947, 0.3415, 0.6559], ["O", 0.6274, 0.0716, 0.5784], ["O", 0.5244, 0.2285, 0.7078], ["O", 0.024, 0.9593, 0.5762], ["O", 0.7273, 0.4982, 0.6549], ["Al", 0.822, 0.4137, 0.6931], ["O", 0.0514, 0.2124, 0.6304], ["O", 0.5932, 0.8444, 0.6627], ["O", 0.924, 0.1941, 0.8057], ["O", 0.4056, 0.3798, 0.4826], ["O", 0.2805, 0.5562, 0.6738], ["O", 0.9102, 0.3129, 0.7208], ["O", 0.6863, 0.3568, 0.7096], ["O", 0.4736, 0.5278, 0.5445], ["Al", 0.2202, 0.3611, 0.8382], ["Al", 0.3921, 0.7592, 0.7607], ["O", 0.616, 0.6414, 0.9835], ["Al", 0.5805, 0.3272, 0.6694], ["Al", 0.303, 0.6022, 0.8047], ["Al", 0.0803, 0.0403, 0.7175], ["O", 0.8699, 0.5441, 0.7171], ["Al", 0.3583, 0.6222, 0.5512], ["O", 0.865, 0.1051, 0.6053], ["Al", 0.8646, 0.8919, 0.7572], ["Al", 0.4525, 0.9191, 0.9179], ["O", 0.9099, 0.5665, 0.6002], ["O", 0.4969, 0.8293, 0.5927], ["O", 0.9634, 0.4158, 0.6606], ["O", 0.4042, 0.2695, 0.9544], ["Al", 0.8425, 0.3273, 0.9234], ["Al", 0.1138, 0.7611, 0.7536], ["O", 0.1997, 0.2514, 0.8066], ["Al", 0.4186, 0.3844, 0.5382], ["O", 0.0609, 0.6266, 0.7428], ["O", 0.9838, 0.0769, 0.8654], ["Al", 0.6409, 0.818, 0.6112], ["O", 0.8567, 0.9814, 0.801], ["O", 0.1341, 0.6301, 0.9796], ["O", 0.059, 0.995, 0.6634], ["O", 0.7411, 0.2303, 0.5366], ["O", 0.2272, 0.7086, 0.9022], ["Al", 0.3644, 0.7302, 0.8887], ["O", 0.3981, 0.6324, 0.8483], ["O", 0.8808, 0.7804, 0.7205], ["O", 0.4016, 0.133, 0.6046], ["O", 0.3887, 0.7463, 0.5225], ["O", 0.3659, 0.911, 0.7782], ["Al", 0.869, 0.8148, 0.9187], ["O", 0.3007, 0.9489, 0.5478], ["O", 0.1587, 0.3291, 0.5027], ["O", 0.4218, 0.6027, 0.7716], ["O", 0.4005, 0.8716, 0.8673], ["O", 0.1081, 0.4373, 0.7206], ["Al", 0.0903, 0.4161, 0.9222], ["Al", 0.711, 0.0292, 0.7943], ["Al", 0.6193, 0.7128, 0.9353], ["O", 0.2341, 0.4294, 0.9409], ["O", 0.5301, 0.2963, 0.5545], ["O", 0.6865, 0.0789, 0.6669], ["O", 0.1945, 0.1735, 0.5689], ["Al", 0.4224, 0.2689, 0.7467], ["O", 0.8545, 0.1773, 0.9183], ["Al", 0.7335, 0.0452, 0.6191], ["Al", 0.7428, 0.4227, 0.8368], ["Al", 0.5993, 0.8478, 0.7186], ["O", 0.9789, 0.1864, 0.5352], ["O", 0.8402, 0.3325, 0.8677], ["Al", 0.9492, 0.7323, 0.8204], ["O", 0.5152, 0.9917, 0.7222], ["O", 0.9343, 0.7524, 0.5587], ["O", 0.343, 0.1438, 0.7555], ["O", 0.5195, 0.3098, 0.7872], ["O", 0.2518, 0.9976, 0.704], ["Al", 0.6138, 0.4776, 0.9091], ["O", 0.0984, 0.3818, 0.8695], ["Al", 0.2158, 0.6627, 0.6365], ["O", 0.6734, 0.707, 0.5297], ["O", 0.2173, 0.4861, 0.8049], ["Al", 0.4363, 0.8757, 0.5444], ["O", 0.1339, 0.8054, 0.5147], ["O", 0.606, 0.5557, 0.4754], ["Al", 0.2895, 0.0625, 0.5851], ["Al", 0.6688, 0.032, 0.526], ["O", 0.8426, 0.3413, 0.5906], ["O", 0.0349, 0.5501, 0.5117], ["O", 0.8544, 0.3955, 0.4797], ["O", 0.0759, 0.1164, 0.9585], ["Al", 0.867, 0.2101, 0.565], ["Al", 0.0175, 0.5485, 0.6963], ["Al", 0.9856, 0.056, 0.8096], ["O", 0.4702, 0.4098, 0.6541], ["O", 0.732, 0.8084, 0.9403], ["Al", 0.8059, 0.665, 0.74], ["O", 0.7316, 0.1135, 0.8454], ["O", 0.2402, 0.5833, 0.5214], ["O", 0.7309, 0.4215, 0.9403], ["O", 0.6818, 0.1428, 0.7577], ["O", 0.2941, 0.787, 0.6537], ["Al", 0.0573, 0.6892, 0.5345], ["O", 0.7086, 0.9099, 0.7526], ["O", 0.611, 0.3909, 0.8642], ["O", 0.2482, 0.7213, 0.7765]]}, "structure_after_r2scan": {"lattice_angstrom": [[11.782, 0.0, 0.0], [0.0, 11.782, 0.0], [0.0, 0.0, 32.464]], "sites_fractional": [["Ga", 0.0556, 0.0387, 0.4439], ["In", 0.2649, 0.2867, 0.452], ["Ga", 0.968, 0.4924, 0.4627], ["In", 0.26, 0.7344, 0.4739], ["Ga", 0.5344, 0.0242, 0.4561], ["In", 0.765, 0.2586, 0.4683], ["Ga", 0.4986, 0.4764, 0.4476], ["In", 0.7054, 0.722, 0.4656], ["As", 0.1058, 0.3882, 0.4094], ["As", 0.3903, 0.1315, 0.4137], ["As", 0.1329, 0.8639, 0.4145], ["As", 0.38, 0.626, 0.4132], ["As", 0.6262, 0.3559, 0.4089], ["As", 0.892, 0.1354, 0.4133], ["As", 0.6145, 0.8701, 0.4126], ["As", 0.8768, 0.6385, 0.4169], ["Ga", 0.0022, 0.2542, 0.3639], ["In", 0.2551, 0.0005, 0.3659], ["Ga", 0.0002, 0.7536, 0.3666], ["In", 0.2481, 0.5032, 0.3641], ["Ga", 0.5032, 0.248, 0.3634], ["In", 0.7562, 0.0014, 0.3672], ["Ga", 0.4975, 0.7499, 0.365], ["In", 0.7522, 0.5019, 0.3673], ["As", 0.1151, 0.125, 0.3175], ["As", 0.385, 0.375, 0.3175], ["As", 0.1151, 0.625, 0.3175], ["As", 0.385, 0.875, 0.3175], ["As", 0.6151, 0.125, 0.3175], ["As", 0.885, 0.375, 0.3175], ["As", 0.6151, 0.625, 0.3175], ["As", 0.885, 0.875, 0.3175], ["Ga", 0.0, 0.0, 0.2722], ["In", 0.25, 0.25, 0.2722], ["Ga", 0.0, 0.5, 0.2722], ["In", 0.25, 0.75, 0.2722], ["Ga", 0.5, 0.0, 0.2722], ["In", 0.75, 0.25, 0.2722], ["Ga", 0.5, 0.5, 0.2722], ["In", 0.75, 0.75, 0.2722], ["As", 0.1151, 0.375, 0.2268], ["As", 0.385, 0.125, 0.2268], ["As", 0.1151, 0.875, 0.2268], ["As", 0.385, 0.625, 0.2268], ["As", 0.6151, 0.375, 0.2268], ["As", 0.885, 0.125, 0.2268], ["As", 0.6151, 0.875, 0.2268], ["As", 0.885, 0.625, 0.2268], ["Ga", 0.0, 0.25, 0.1815], ["In", 0.25, 0.0, 0.1815], ["Ga", 0.0, 0.75, 0.1815], ["In", 0.25, 0.5, 0.1815], ["Ga", 0.5, 0.25, 0.1815], ["In", 0.75, 0.0, 0.1815], ["Ga", 0.5, 0.75, 0.1815], ["In", 0.75, 0.5, 0.1815], ["As", 0.1151, 0.125, 0.1361], ["As", 0.385, 0.375, 0.1361], ["As", 0.1151, 0.625, 0.1361], ["As", 0.385, 0.875, 0.1361], ["As", 0.6151, 0.125, 0.1361], ["As", 0.885, 0.375, 0.1361], ["As", 0.6151, 0.625, 0.1361], ["As", 0.885, 0.875, 0.1361], ["Ga", 0.9918, 0.0099, 0.0858], ["In", 0.2547, 0.2461, 0.0894], ["Ga", 0.9986, 0.4959, 0.0892], ["In", 0.2436, 0.7593, 0.0893], ["Ga", 0.4978, 0.0001, 0.0881], ["In", 0.7537, 0.2456, 0.0857], ["Ga", 0.5045, 0.4921, 0.0915], ["In", 0.7512, 0.7536, 0.0881], ["As", 0.1149, 0.3667, 0.0425], ["As", 0.3798, 0.1198, 0.0406], ["As", 0.1142, 0.8861, 0.039], ["As", 0.3794, 0.6161, 0.0479], ["As", 0.6005, 0.3638, 0.0426], ["As", 0.8707, 0.1145, 0.0338], ["As", 0.6283, 0.8951, 0.0388], ["As", 0.882, 0.6179, 0.0405], ["Ga", 0.0094, 0.2356, 0.9935], ["In", 0.2304, 0.0258, 0.9873], ["Ga", 0.0191, 0.7335, 0.0007], ["In", 0.2385, 0.5076, 0.0002], ["Ga", 0.5054, 0.2187, 0.9894], ["In", 0.7113, 0.0035, 0.9607], ["Ga", 0.5286, 0.7272, 0.019], ["In", 0.721, 0.5041, 0.0001], ["O", 0.9887, 0.7644, 0.9427], ["O", 0.1088, 0.0608, 0.7742], ["Al", 0.4485, 0.7956, 0.6545], ["O", 0.1115, 0.8429, 0.704], ["Al", 0.9682, 0.0834, 0.9199], ["Al", 0.2003, 0.9188, 0.664], ["O", 0.1285, 0.7381, 0.5883], ["O", 0.8423, 0.5374, 0.8511], ["Al", 0.5319, 0.1956, 0.5907], ["O", 0.9425, 0.9956, 0.722], ["Al", 0.0537, 0.3079, 0.6826], ["O", 0.6983, 0.6947, 0.6173], ["O", 0.0418, 0.6232, 0.8225], ["Al", 0.0187, 0.0822, 0.6148], ["O", 0.4791, 0.7751, 0.9244], ["O", 0.8202, 0.7086, 0.7931], ["O", 0.0851, 0.4181, 0.5795], ["Al", 0.9684, 0.8804, 0.6845], ["Al", 0.9082, 0.3216, 0.7733], ["Al", 0.4658, 0.9099, 0.8172], ["Al", 0.1156, 0.2029, 0.5206], ["Al", 0.3723, 0.0151, 0.7346], ["O", 0.502, 0.6517, 0.6531], ["O", 0.9873, 0.4298, 0.7973], ["O", 0.4982, 0.1886, 0.8631], ["Al", 0.1051, 0.6735, 0.9255], ["Al", 0.4938, 0.3188, 0.8419], ["O", 0.018, 0.8392, 0.7876], ["Al", 0.0846, 0.5246, 0.7756], ["O", 0.6311, 0.2822, 0.6206], ["O", 0.4818, 0.491, 0.9258], ["O", 0.933, 0.8232, 0.6381], ["O", 0.6398, 0.1555, 0.976], ["O", 0.8802, 0.9683, 0.9316], ["Al", 0.1818, 0.3119, 0.6023], ["Al", 0.6169, 0.1084, 0.7093], ["Al", 0.375, 0.3901, 0.9213], ["Al", 0.2463, 0.4366, 0.6963], ["Al", 0.6467, 0.6428, 0.6663], ["O", 0.6489, 0.1149, 0.4773], ["O", 0.0722, 0.6366, 0.6526], ["Al", 0.9912, 0.5012, 0.8509], ["Al", 0.8635, 0.1904, 0.857], ["Al", 0.7622, 0.5686, 0.6027], ["O", 0.6725, 0.7021, 0.7154], ["O", 0.763, 0.3636, 0.7872], ["Al", 0.1978, 0.1848, 0.7645], ["O", 0.3591, 0.375, 0.8637], ["O", 0.3243, 0.6154, 0.6023], ["Al", 0.4038, 0.5455, 0.6429], ["Al", 0.6548, 0.3017, 0.757], ["O", 0.1151, 0.2029, 0.7174], ["Al", 0.1632, 0.4617, 0.5337], ["Al", 0.9582, 0.4372, 0.6054], ["O", 0.343, 0.9725, 0.9457], ["O", 0.4519, 0.8027, 0.7114], ["Al", 0.9845, 0.7109, 0.6116], ["O", 0.8644, 0.7659, 0.8663], ["O", 0.7579, 0.9163, 0.5999], ["O", 0.8004, 0.9729, 0.5242], ["O", 0.2896, 0.3889, 0.5668], ["O", 0.5822, 0.999, 0.8206], ["O", 0.5219, 0.7847, 0.7954], ["Al", 0.5998, 0.0881, 0.8655], ["O", 0.5831, 0.9983, 0.9092], ["Al", 0.5222, 0.6404, 0.8084], ["Al", 0.6081, 0.5845, 0.5288], ["O", 0.2117, 0.9711, 0.6124], ["O", 0.3303, 0.3775, 0.7324], ["O", 0.6866, 0.4976, 0.5638], ["Al", 0.757, 0.6582, 0.8456], ["O", 0.1498, 0.1202, 0.4769], ["O", 0.0306, 0.5557, 0.905], ["Al", 0.1578, 0.8898, 0.5652], ["O", 0.6517, 0.5788, 0.8165], ["O", 0.5323, 0.964, 0.5129], ["O", 0.6644, 0.63, 0.8939], ["O", 0.981, 0.3542, 0.9491], ["Al", 0.6836, 0.3471, 0.571], ["Al", 0.8794, 0.9073, 0.5632], ["O", 0.1961, 0.3551, 0.655], ["O", 0.6312, 0.0873, 0.5773], ["O", 0.5295, 0.238, 0.7066], ["O", 0.0231, 0.9706, 0.5735], ["O", 0.7275, 0.5122, 0.6533], ["Al", 0.8234, 0.4282, 0.6919], ["O", 0.052, 0.2266, 0.6299], ["O", 0.5949, 0.854, 0.6604], ["O", 0.9257, 0.202, 0.8044], ["O", 0.4021, 0.3876, 0.4827], ["O", 0.2827, 0.5688, 0.6746], ["O", 0.9118, 0.3182, 0.719], ["O", 0.6878, 0.3711, 0.7085], ["O", 0.4718, 0.5376, 0.5449], ["Al", 0.223, 0.3736, 0.8371], ["Al", 0.3949, 0.7694, 0.7585], ["O", 0.6147, 0.6459, 0.9811], ["Al", 0.5836, 0.3422, 0.6682], ["Al", 0.3047, 0.612, 0.8022], ["Al", 0.0841, 0.0526, 0.7166], ["O", 0.8716, 0.5566, 0.7166], ["Al", 0.3571, 0.6309, 0.5503], ["O", 0.8683, 0.1146, 0.603], ["Al", 0.8633, 0.9073, 0.755], ["Al", 0.451, 0.9294, 0.9153], ["O", 0.9095, 0.5791, 0.5992], ["O", 0.4942, 0.8399, 0.5932], ["O", 0.9616, 0.4326, 0.6602], ["O", 0.4055, 0.2788, 0.954], ["Al", 0.845, 0.3351, 0.9223], ["Al", 0.1152, 0.7748, 0.7528], ["O", 0.2026, 0.2596, 0.8078], ["Al", 0.417, 0.3945, 0.538], ["O", 0.0654, 0.6386, 0.7408], ["O", 0.9847, 0.0855, 0.8647], ["Al", 0.6411, 0.8297, 0.6086], ["O", 0.8579, 0.9896, 0.8001], ["O", 0.1317, 0.6372, 0.9786], ["O", 0.0568, 0.0071, 0.6616], ["O", 0.7434, 0.2447, 0.5356], ["O", 0.228, 0.7168, 0.9016], ["Al", 0.3652, 0.7394, 0.8863], ["O", 0.3986, 0.6436, 0.8452], ["O", 0.8851, 0.7934, 0.72], ["O", 0.4065, 0.1364, 0.6041], ["O", 0.3868, 0.7559, 0.5224], ["O", 0.3684, 0.9204, 0.7763], ["Al", 0.8673, 0.8243, 0.9179], ["O", 0.3026, 0.9585, 0.5466], ["O", 0.1596, 0.3381, 0.5025], ["O", 0.4235, 0.6117, 0.7689], ["O", 0.4008, 0.8816, 0.8651], ["O", 0.1065, 0.4467, 0.7198], ["Al", 0.093, 0.4255, 0.9209], ["Al", 0.7121, 0.0407, 0.7939], ["Al", 0.6186, 0.7214, 0.9335], ["O", 0.234, 0.4362, 0.9391], ["O", 0.5314, 0.309, 0.554], ["O", 0.6946, 0.085, 0.6665], ["O", 0.194, 0.1797, 0.5684], ["Al", 0.4233, 0.2761, 0.7445], ["O", 0.8579, 0.1864, 0.9179], ["Al", 0.7349, 0.058, 0.6173], ["Al", 0.7453, 0.4304, 0.8351], ["Al", 0.5998, 0.8618, 0.716], ["O", 0.9783, 0.1974, 0.5333], ["O", 0.8429, 0.3393, 0.8671], ["Al", 0.9506, 0.7413, 0.8195], ["O", 0.5161, 0.0042, 0.719], ["O", 0.931, 0.7639, 0.5567], ["O", 0.3455, 0.1522, 0.7546], ["O", 0.5208, 0.319, 0.7855], ["O", 0.2499, 0.0088, 0.7034], ["Al", 0.6168, 0.4854, 0.9071], ["O", 0.1002, 0.3902, 0.8683], ["Al", 0.2154, 0.67, 0.6368], ["O", 0.6664, 0.72, 0.5281], ["O", 0.2161, 0.4967, 0.8035], ["Al", 0.4362, 0.8841, 0.5442], ["O", 0.1365, 0.8108, 0.5149], ["O", 0.6077, 0.5598, 0.4756], ["Al", 0.2913, 0.071, 0.5837], ["Al", 0.6694, 0.0404, 0.5253], ["O", 0.8409, 0.355, 0.5911], ["O", 0.0384, 0.5617, 0.5111], ["O", 0.8581, 0.4019, 0.48], ["O", 0.0752, 0.1217, 0.9576], ["Al", 0.8693, 0.2245, 0.5643], ["Al", 0.0193, 0.5587, 0.6956], ["Al", 0.9908, 0.0655, 0.8087], ["O", 0.4703, 0.4219, 0.6529], ["O", 0.7286, 0.8193, 0.9391], ["Al", 0.8072, 0.679, 0.7388], ["O", 0.7325, 0.1264, 0.8445], ["O", 0.2465, 0.5829, 0.5193], ["O", 0.7344, 0.4295, 0.9385], ["O", 0.6836, 0.1531, 0.7567], ["O", 0.2931, 0.7983, 0.652], ["Al", 0.0494, 0.7003, 0.533], ["O", 0.7081, 0.9254, 0.7496], ["O", 0.6148, 0.3991, 0.8616], ["O", 0.2495, 0.7329, 0.775]]}, "definitions": "The barrier for holes is the channel's valence edge less the insulator's, and that for electrons is the insulator's conduction edge less the channel's. By our own rule, the glass's valence edge passes over one filled level for every 20 anions, which in oxides usually puts it 0.2 to 0.7 eV under the highest, and with nitrogen can put it further. Its conduction edge passes over up to as many empty levels that are spread over fewer than ten atoms.", "run_times": ["r²SCAN and HSE06 on the channel's crystal in our DFT code (8 atoms): 279 s on 16 vCPUs (AMD EPYC).", "melt, quench and vibrations of the glass with PET-MAD, 6 runs (125 atoms): 1,840 to 2,189 s each on 4 vCPUs (Intel Xeon).", "r²SCAN relaxation of the glass in our DFT code, 6 runs (125 atoms): 111 to 282 s each on 16 vCPUs (AMD EPYC, Intel Xeon).", "levels of the glass in our DFT code, once with HSE06 and twice with dielectric-dependent PBE0, 6 runs (125 atoms): 141 to 354 s each on 16 vCPUs (AMD EPYC, Intel Xeon).", "melt and quench of the insulator on the channel with PET-MAD, 4 runs (270 atoms): 968 to 1,706 s each on 16 vCPUs (AMD EPYC, Intel Xeon).", "r²SCAN dynamics of the stack in our DFT code, 156 runs (270 atoms): 888 to 6,312 s each on 16 vCPUs (AMD EPYC, Intel Xeon).", "r²SCAN relaxation of the stack in our DFT code, 8 runs (270 atoms): 212 to 623 s each on 16 vCPUs (AMD EPYC, Intel Xeon)."]}